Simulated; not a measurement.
{"formula": "KSnSb", "space_group": "P6_3mc", "property": "large polarons", "method": {"name": "r²SCAN+rVV10, by Fröhlich's model and Feynman's solution of it, from the band masses, the Born charges and the vibrations at Γ, with the response to a field in r²SCAN", "program": "dft", "known_error": "In our tests on six simple semiconductors and halides, the electrons' coupling lay within 20% of the value that follows from measurements in five (listed by Devreese, arXiv:cond-mat/0004497) and was half of it in CuCl (whose measured phonon we took from memory), and holes, edges of d or f bands and compounds of Pb, Bi or Po weren't tested."}, "notes": ["Spin–orbit coupling is left out. Where an edge is made of the levels of Sn or Sb, other than s levels, it can change that carrier's mass severalfold, and the other values change with the mass.", "Masses are in electron masses, at the polar phonons' energy from each band edge, and α is the Fröhlich coupling. The model leaves out short-range forces, which can trap a carrier whatever its α.", "Here k is in the reciprocal vectors of the cell that is given.", "The remaining notes are on the crystal's structure and ground state.", "Without spin–orbit coupling, a narrow gap in r²SCAN+rVV10 of a compound of Sb, Te, Hg or Tl can be too wide as well as too narrow.", "With spin–orbit coupling a gap in r²SCAN+rVV10 is usually too narrow, so it needn't be nearer the real one than the gap without."], "caution": "Some of these results are doubtful; see the notes after them.", "structure": {"cell": {"a": 4.381, "c": 12.975}, "sites": [["K", "2b", "1/3", "2/3", 0], ["Sn", "2a", 0, 0, 0.2009], ["Sb", "2b", "1/3", "2/3", 0.3106]], "relaxed_in": "r²SCAN+rVV10", "starting_structure": "a measured one from the Crystallography Open Database"}, "values": {"electron_frohlich_coupling": null, "electron_polaron_binding_meV": null, "electron_polaron_mass_m_e": null, "hole_frohlich_coupling": 0.329, "hole_polaron_binding_meV": 5.3, "hole_polaron_mass_m_e": 0.34, "mean_longitudinal_polar_phonon_meV": 16}, "ground_state": {"method": "r²SCAN+rVV10", "program": "dft", "energy_above_hull_meV_per_atom": 0, "magnetic_order": "none"}, "notes_on_the_results": {"notes": ["ε∞ is 9.82 and ε₀ is 11.9, and 1/ε∞ − 1/ε₀, as a mean over directions, is 0.0191. The longitudinal polar modes that screen most lie between 12 and 20 meV.", "Electrons, at a point near k = (0.35, 0, 0): the conductivity mass is 0.26, and α uses ⟨√m⟩² = 0.28. Summed over the polar modes, α is 0.31, and with a mean phonon of 16 meV the length √(ħ/2mω) is 28.7 Å. The polaron is bound by 5.0 meV, and its mass is 0.27. By direction and band, the masses run from about 0.15 to 0.47 or more, so one mass stands for them only roughly. None of these numbers for the electrons counts as a value, since in r²SCAN+rVV10 another valley at Γ, or a flat stretch of the band, lies within 0.05 eV of their edge, and the model leaves that out.", "Holes, at a point near k = (0.03, 0.02, 0): the conductivity mass is 0.30, and α uses ⟨√m⟩² = 0.46. Summed over the polar modes, α is 0.33, and with a mean phonon of 16 meV the length √(ħ/2mω) is 22.8 Å. The polaron is bound by 5.3 meV, and its mass is 0.34. With the band's anisotropy, the coupling is taken to add to the polaron's mass as α = 0.58 would in a round band. By direction and band, the masses run from about 0.12 to 2.3 or more, so one mass stands for them only roughly.", "With so narrow a calculated gap, ε∞ and a light band's mass can be far off, and the polarons' values with them."]}, "run_times": {"this_property": ["r²SCAN+rVV10 finite-difference Γ-point phonons with their ground state (6 atoms, 243 k-points): 29 s on 16 vCPUs (AMD EPYC).", "r²SCAN DFPT permittivity and Born charges with their ground state (6 atoms, 243 k-points, further k-points of its own for the field's response): 7.8 min on 4 vCPUs (AMD EPYC 7R13).", "r²SCAN+rVV10 single point with band energies, 5 runs (6 atoms, 147 k-points): from 6 s (bands at 1 k-point) to 19 s (bands at 92 k-points) on 4 vCPUs (AMD EPYC), summing to 45 s.", "r²SCAN+rVV10 single point with band energies (6 atoms, 147 k-points, bands at 197 k-points): 10 s on 16 vCPUs (AMD EPYC).", "Together these used 44 vCPU-minutes."]}}